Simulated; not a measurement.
{"formula": "CsCuS4", "space_group": "P2_12_12_1", "property": "effective masses", "method": {"name": "r²SCAN+rVV10 without spin–orbit coupling or phonons, as the bare bands' conductivity masses, averaged over each edge's carriers at 300 K", "program": "The DFT code and BoltzTraP2 26.3.1", "known_error": "We have no test on bands as narrow as its holes', whose masses depend strongly on the functional, and whose real carriers often hop as small polarons, while in our tests the electrons' masses of 12 semiconductors were 8% off HSE06's."}, "notes": ["A carrier's mass is the harmonic mean over directions.", "The distance to the next band is the least at one k-point, among the states within 0.1 eV of the edge.", "Values are capped at 50 mₑ. A heavier mass is only rough, and the interpolation's noise can make it far too light.", "Coordinates of k are in the reciprocal axes of the conventional cell.", "The remaining notes are on the crystal's structure and ground state.", "r²SCAN+rVV10 puts Cu's and Ag's filled d levels too high, so such a compound's gap is typically 0.6 to 1.1 eV too narrow, and can close."], "structure": {"cell": {"a": 5.208, "b": 8.713, "c": 13.472}, "sites": [["Cs", "4a", 0.1633, 0.0713, 0.3353], ["Cu", "4a", 0.0338, 0.1423, 0.0623], ["S", "4a", 0.0682, 0.568, 0.9239], ["S", "4a", 0.1212, 0.706, 0.5926], ["S", "4a", 0.1506, 0.3597, 0.8486], ["S", "4a", 0.1818, 0.9007, 0.0963]], "relaxed_in": "r²SCAN+rVV10", "starting_structure": "a measured one from the Crystallography Open Database"}, "values": {"electron_mass_mₑ": 2.1, "electron_masses_by_direction_mₑ": {"along a": 0.73, "along b": 23, "along c": "over 50"}, "electron_density_of_states_mass_mₑ": 9.8, "effective_density_of_conduction_states_at_300_K_per_cm3": 7.7e+20, "conduction_bottom_at": "zone-boundary point k = (0.5, 0.5, 0)", "distance_to_the_next_conduction_band_eV": 0.0, "hole_mass_mₑ": 6.1, "hole_masses_by_direction_mₑ": {"along a": 2.5, "along b": 13, "along c": 49}, "hole_density_of_states_mass_mₑ": 11, "effective_density_of_valence_states_at_300_K_per_cm3": 9.4e+20, "valence_top_at": "near k = (0.36, 0.02, 0)", "distance_to_the_next_valence_band_eV": 0.0}, "ground_state": {"method": "r²SCAN+rVV10", "program": "dft", "energy_above_hull_meV_per_atom": 5, "magnetic_order": "none"}, "notes_on_the_results": {"notes": ["Electrons, whose edge lies at the zone-boundary point k = (0.5, 0.5, 0): 0.73 mₑ along a, 23.4 along b and 63 along c, with a harmonic mean of 2.10. Their density-of-states mass, with all bands and valleys, is 9.81 mₑ. Two bands meet at the edge."]}, "run_times": {"this_property": ["r²SCAN+rVV10 single point with band energies, 6 runs (24 atoms, 16 k-points): from 19 s (bands at 26 k-points) to 2.0 min (bands at 320 k-points) on 16 vCPUs (AMD EPYC), summing to 8.1 min.", "r²SCAN+rVV10 single point with band energies (24 atoms, 16 k-points, bands at 2 k-points): 22 s on 4 vCPUs (AMD EPYC).", "BoltzTraP2, band interpolation and Boltzmann transport (24 atoms, 14 bands, 609 irreducible k-points): 21 s on 4 vCPUs (AMD EPYC).", "Together these used 2.2 vCPU-hours."]}}